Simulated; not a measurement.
{"material": "amorphous SiO₂/largely crystalline HfO₂ with an oxide layer of 75% Al and 25% Hg", "family": "dipole layers between amorphous silica and largely crystalline hafnia", "design": {"dopant": "Al", "codopant": "Hg", "share": 25}, "added_cations_1e14_per_cm2": {"Al": 5.44, "Hg": 1.81}, "method": "Learned potentials made this structure. NEP89 quenched the two films, and PET-MAD relaxed them, and then, with every mass set to 25 u, melted the middle of the stack at 5000 K, held it at 3200 K for 4.5 ps, cooled it to 1400 K in 9 ps and then to 100 K, and relaxed it. r²SCAN at 500 eV (PAW, Γ point, dipole correction) then relaxed it for up to 12 steps, towards 0.12 eV/Å. Atoms tagged 0 stayed where the potentials put them, and those tagged 2 moved as one body. The undoped stacks' and crystalline oxides' values were calculated beforehand in the DFT code, with the same PAW files. A threshold shift is the vacuum step of a blank, which is the same stack with a layer of HfO₂, less this stack's.", "check_against_measurements": "This method missed its check: for six elements, differences between mean shifts were 0.32 V off, where 0.25 was allowed and predicting no change gives 0.44. That supports a large change's direction, and not its size. The other quantities are unchecked. Measured with Al alone, in other stacks: +40 mV for each 10¹⁴/cm² (Suarez-Segovia et al., IEEE Electron Device Letters), and +0.12 V for 0.56 nm of its oxide (Zheng et al., IEEE Transactions on Electron Devices, 2022). No measured shift was compared for Hg.", "limits": "There is no silicon channel, gate metal or fixed charge, and the layer was put at the interface by hand. The potentials have no explicit long-range electrostatics. PET-MAD's energies favour large dipoles more than r²SCAN's do, so it probably exaggerates differences between layers. The slab's free faces can set its gap. The melt's height is fixed by an assumed volume for each oxide, which the added thickness mostly repeats.", "note": "This is one small glass. Its step scatters from glass to glass by 0.6 to 1.2 V, depending on the layer, so only the mean of many is a prediction. A state's shares are as the DFT code divides it among the atoms, and another division would give other shares.", "zero_of_the_shifts": "The blank only adds HfO₂ to HfO₂, which should shift nothing, yet its vacuum step lies 0.26 ± 0.05 V from that of the stack with no layer, for an unknown cause. So the zero of these shifts is unsure by about that much, and those from the blank were mostly more negative than the measured ones.", "threshold_shift_of_all_cells_V": {"mean": -0.363, "standard_error": 0.088, "cells": 101, "mean_from_the_stack_with_no_layer": -0.082}, "left_out_of_the_mean_because": "the gap was under 0.2 eV", "r2SCAN": {"vacuum_step_hafnia_less_silica_eV": -0.263, "slab_gap_eV": 0.016, "highest_filled_state_shares": {"O": 0.94, "Si": 0.0, "Hf": 0.02, "Hg": 0.02, "Al": 0.02}, "lowest_empty_state_shares": {"O": 0.76, "Si": 0.0, "Hf": 0.02, "Hg": 0.2, "Al": 0.02}, "threshold_shift_V": -1.397, "largest_force_left_eV_per_angstrom": 0.106, "dopants": {"Al": {"effective_coordination_number": 3.89, "oxygen_bond_angstrom": 1.765, "share_of_its_oxygens_on_Si": 0.37, "share_of_its_oxygens_on_Hf": 0.53}, "Hg": {"effective_coordination_number": 1.61, "oxygen_bond_angstrom": 2.175, "share_of_its_oxygens_on_Si": 0.0, "share_of_its_oxygens_on_Hf": 0.75}}, "Si_O_Si_bridges": 44, "oxygens_on_one_Si": 7, "O_O_bonds": 0}, "structure_from_the_learned_potentials": {"cell_angstrom": [10.5, 10.5, 29.0], "elements": "O O O O O O Si O O O O Si O Si O O O O O O Si Si O O O Si O O Si Si O O Si O O O Si Si O O O Si O Si O Si O O O O O Si Si Si O O Si Si O Si O Si O Si O O O Si O O O Si O Hf Hf O O Hf O Hf Hf O O Hf O O Hf O O O O O Hf Hf Hf O O O O O O Hf O Hf O O O Hf O Hf O Hf Hf Hf O O Hf O O O O O O Hf O O O O O O O O Hf O O O Hf Hf O O Hf Hf O O Hg Hg O Al O O O O Al Al Al O Al O O Al O O O", "tags": "0111001010010010101010111001010000101100101101000110011100100100110111011222112211222222211111112221222212221112211111212111122211211221212221111111111111111111111", "positions_angstrom": [[5.513, 0.102, 5.69], [9.594, 0.697, 9.976], [0.0, 6.567, 12.276], [6.22, 6.719, 10.399], [1.048, 9.253, 6.453], [4.401, 6.578, 8.578], [4.261, 3.808, 9.664], [0.268, 1.223, 5.649], [6.343, 2.339, 11.934], [9.171, 1.807, 7.635], [7.974, 6.078, 5.52], [5.496, 3.618, 12.473], [6.774, 4.021, 6.499], [9.333, 6.546, 8.262], [7.917, 0.23, 12.087], [2.059, 8.61, 8.767], [9.6, 8.884, 11.222], [5.366, 3.629, 8.58], [9.328, 6.633, 9.873], [2.837, 3.448, 9.14], [5.219, 7.613, 9.519], [8.251, 4.642, 6.299], [6.532, 4.872, 12.42], [7.97, 7.06, 12.196], [4.509, 3.39, 13.658], [6.03, 10.327, 8.704], [4.247, 4.987, 6.536], [6.383, 0.405, 10.113], [10.263, 1.562, 8.787], [2.536, 8.504, 10.301], [8.074, 7.434, 7.707], [4.642, 2.486, 6.281], [9.298, 1.867, 6.015], [9.106, 3.44, 5.577], [10.46, 0.593, 12.467], [2.879, 0.58, 6.189], [6.41, 0.727, 11.71], [1.513, 6.167, 11.856], [4.71, 0.629, 8.163], [7.489, 8.835, 5.594], [2.481, 0.824, 13.396], [4.408, 0.924, 6.573], [1.817, 7.104, 10.589], [1.235, 1.583, 12.771], [7.22, 0.104, 7.65], [3.923, 7.215, 13.703], [5.75, 8.758, 8.467], [9.016, 5.047, 7.688], [2.831, 7.26, 6.633], [1.777, 2.121, 11.281], [2.328, 9.703, 11.307], [1.318, 0.357, 6.569], [1.547, 7.996, 7.359], [1.531, 3.344, 10.299], [2.704, 6.47, 12.891], [1.5, 4.688, 11.163], [7.268, 7.373, 6.274], [4.265, 6.544, 6.956], [5.149, 0.024, 12.351], [5.257, 3.793, 6.968], [1.049, 0.831, 8.106], [6.495, 6.441, 12.016], [5.643, 7.14, 6.314], [7.098, 10.354, 6.038], [4.51, 4.068, 11.154], [4.158, 8.325, 10.46], [0.276, 7.023, 7.642], [9.402, 10.483, 11.443], [5.31, 7.129, 12.84], [0.267, 3.019, 9.351], [8.124, 0.929, 5.377], [9.356, 7.292, 11.387], [0.532, 2.324, 18.022], [0.446, 1.858, 23.193], [0.447, 7.113, 23.191], [5.699, 3.011, 23.614], [0.368, 9.813, 18.077], [5.898, 3.434, 18.069], [9.2, 8.262, 23.616], [9.198, 9.698, 22.087], [0.479, 0.822, 19.485], [9.145, 9.952, 19.984], [2.192, 8.26, 23.617], [7.446, 7.114, 23.196], [7.446, 0.608, 21.606], [3.946, 0.608, 21.604], [2.197, 4.447, 22.094], [5.697, 8.262, 23.623], [9.197, 5.82, 23.564], [3.656, 5.067, 17.803], [5.821, 1.992, 19.668], [4.1, 7.546, 17.84], [5.723, 8.809, 18.215], [2.254, 8.905, 18.012], [7.525, 0.871, 19.466], [9.332, 7.232, 19.524], [7.45, 3.335, 21.8], [3.947, 5.86, 21.609], [0.45, 5.851, 21.611], [7.489, 10.056, 17.905], [0.448, 3.325, 21.802], [3.946, 7.11, 23.195], [5.694, 0.57, 23.561], [2.196, 9.695, 22.086], [5.452, 3.46, 16.196], [0.447, 8.575, 21.793], [2.2, 5.818, 23.566], [5.698, 4.451, 22.09], [9.774, 3.375, 16.045], [4.004, 0.975, 19.543], [5.646, 7.284, 19.787], [5.696, 9.699, 22.092], [9.2, 4.449, 22.093], [7.414, 6.148, 19.444], [2.119, 7.265, 19.561], [9.286, 4.682, 19.958], [2.269, 3.4, 18.171], [5.792, 9.971, 19.968], [2.195, 3.007, 23.622], [7.581, 2.263, 17.841], [3.947, 3.333, 21.805], [7.548, 4.78, 18.009], [2.166, 4.677, 19.929], [3.947, 6.197, 19.516], [3.647, 8.843, 13.854], [9.196, 0.568, 23.56], [3.948, 8.582, 21.806], [0.446, 0.601, 21.608], [5.613, 4.756, 19.836], [9.241, 1.99, 19.696], [7.446, 5.861, 21.612], [2.22, 1.985, 19.751], [9.063, 8.694, 18.112], [9.197, 3.01, 23.619], [5.695, 5.82, 23.564], [3.988, 10.084, 18.157], [7.447, 1.864, 23.189], [0.496, 6.058, 19.56], [7.446, 8.582, 21.805], [2.195, 0.566, 23.558], [3.946, 1.86, 23.19], [9.26, 3.453, 18.164], [2.172, 9.981, 19.966], [7.313, 7.541, 17.987], [8.545, 1.928, 15.199], [6.679, 0.242, 15.402], [3.991, 2.437, 18.085], [4.116, 2.755, 15.304], [4.097, 6.49, 15.096], [1.831, 7.082, 16.916], [4.4, 1.019, 15.245], [2.425, 3.258, 15.967], [3.887, 9.884, 15.49], [3.455, 10.144, 12.606], [3.413, 6.397, 16.647], [0.344, 5.042, 17.804], [0.837, 3.683, 15.149], [9.727, 7.571, 16.676], [0.688, 2.775, 13.668], [0.363, 6.314, 16.357], [2.379, 9.575, 16.206], [0.753, 5.391, 14.986], [5.406, 9.163, 16.12]]}, "structure_after_r2SCAN": {"cell_angstrom": [10.5, 10.5, 29.0], "elements": "O O O O O O Si O O O O Si O Si O O O O O O Si Si O O O Si O O Si Si O O Si O O O Si Si O O O Si O Si O Si O O O O O Si Si Si O O Si Si O Si O Si O Si O O O Si O O O Si O Hf Hf O O Hf O Hf Hf O O Hf O O Hf O O O O O Hf Hf Hf O O O O O O Hf O Hf O O O Hf O Hf O Hf Hf Hf O O Hf O O O O O O Hf O O O O O O O O Hf O O O Hf Hf O O Hf Hf O O Hg Hg O Al O O O O Al Al Al O Al O O Al O O O", "tags": "0111001010010010101010111001010000101100101101000110011100100100110111011222112211222222211111112221222212221112211111212111122211211221212221111111111111111111111", "positions_angstrom": [[5.513, 0.102, 5.69], [9.608, 0.67, 9.97], [0.133, 6.564, 12.231], [6.29, 6.689, 10.34], [1.048, 9.253, 6.453], [4.401, 6.578, 8.578], [4.281, 3.636, 9.688], [0.268, 1.223, 5.649], [6.503, 2.203, 12.06], [9.171, 1.807, 7.635], [7.974, 6.078, 5.52], [5.625, 3.49, 12.482], [6.774, 4.021, 6.499], [9.333, 6.546, 8.262], [7.971, 0.063, 12.067], [2.059, 8.61, 8.767], [9.69, 8.825, 11.165], [5.366, 3.629, 8.58], [9.375, 6.574, 9.869], [2.837, 3.448, 9.14], [5.256, 7.59, 9.498], [8.251, 4.642, 6.299], [6.609, 4.77, 12.28], [8.062, 6.969, 12.167], [4.713, 3.332, 13.742], [6.03, 10.327, 8.704], [4.247, 4.987, 6.536], [6.409, 0.443, 10.097], [10.263, 1.562, 8.787], [2.58, 8.384, 10.278], [8.074, 7.434, 7.707], [4.642, 2.486, 6.281], [9.298, 1.867, 6.015], [9.106, 3.44, 5.577], [10.521, 0.528, 12.451], [2.879, 0.58, 6.189], [6.48, 0.613, 11.714], [1.621, 6.076, 11.824], [4.71, 0.629, 8.163], [7.489, 8.835, 5.594], [2.591, 0.694, 13.362], [4.408, 0.924, 6.573], [2.006, 6.895, 10.493], [1.346, 1.456, 12.728], [7.22, 0.104, 7.65], [4.057, 7.064, 13.676], [5.75, 8.758, 8.467], [9.016, 5.047, 7.688], [2.831, 7.26, 6.633], [1.852, 1.992, 11.224], [2.301, 9.468, 11.4], [1.318, 0.357, 6.569], [1.547, 7.996, 7.359], [1.56, 3.266, 10.311], [2.798, 6.38, 12.886], [1.544, 4.556, 11.253], [7.268, 7.373, 6.274], [4.265, 6.544, 6.956], [5.198, -0.1, 12.304], [5.257, 3.793, 6.968], [1.049, 0.831, 8.106], [6.594, 6.353, 11.931], [5.643, 7.14, 6.314], [7.098, 10.354, 6.038], [4.555, 3.745, 11.19], [4.21, 8.313, 10.452], [0.276, 7.023, 7.642], [9.467, 10.412, 11.416], [5.409, 7.011, 12.775], [0.265, 2.999, 9.392], [8.124, 0.929, 5.377], [9.444, 7.243, 11.364], [0.865, 2.13, 18.025], [0.819, 1.64, 23.21], [0.82, 6.895, 23.208], [6.072, 2.794, 23.632], [0.756, 9.584, 18.121], [6.258, 3.216, 18.133], [9.573, 8.045, 23.633], [9.57, 9.48, 22.104], [0.825, 0.624, 19.511], [9.494, 9.756, 19.963], [2.564, 8.043, 23.634], [7.819, 6.897, 23.213], [7.819, 0.391, 21.624], [4.319, 0.391, 21.622], [2.57, 4.229, 22.111], [6.07, 8.044, 23.641], [9.57, 5.603, 23.582], [3.986, 4.879, 17.781], [6.178, 1.793, 19.687], [4.466, 7.35, 17.84], [6.095, 8.59, 18.233], [2.629, 8.698, 18.122], [7.893, 0.663, 19.496], [9.714, 7.039, 19.515], [7.823, 3.117, 21.817], [4.32, 5.642, 21.626], [0.823, 5.634, 21.629], [7.85, 9.875, 17.857], [0.821, 3.108, 21.819], [4.319, 6.893, 23.213], [6.067, 0.353, 23.578], [2.568, 9.478, 22.103], [5.808, 3.152, 16.211], [0.819, 8.358, 21.81], [2.572, 5.601, 23.583], [6.071, 4.234, 22.107], [10.067, 3.263, 16.057], [4.35, 0.784, 19.576], [6.004, 7.078, 19.792], [6.069, 9.482, 22.109], [9.573, 4.232, 22.11], [7.782, 5.951, 19.474], [2.485, 7.067, 19.55], [9.657, 4.492, 19.958], [2.598, 3.214, 18.209], [6.168, 9.763, 19.943], [2.568, 2.79, 23.64], [7.948, 2.06, 17.87], [4.32, 3.116, 21.822], [7.89, 4.573, 18.039], [2.541, 4.481, 19.929], [4.324, 5.972, 19.541], [3.821, 8.698, 13.871], [9.568, 0.35, 23.577], [4.32, 8.365, 21.824], [0.819, 0.384, 21.625], [5.956, 4.545, 19.825], [9.598, 1.801, 19.735], [7.818, 5.643, 21.629], [2.567, 1.795, 19.755], [9.427, 8.502, 18.12], [9.57, 2.792, 23.636], [6.068, 5.602, 23.581], [4.348, 9.901, 18.15], [7.82, 1.647, 23.206], [0.854, 5.864, 19.613], [7.819, 8.365, 21.822], [2.568, 0.348, 23.575], [4.318, 1.643, 23.207], [9.614, 3.266, 18.23], [2.565, 9.788, 19.967], [7.683, 7.35, 18.017], [8.638, 2.056, 15.157], [6.964, 0.158, 15.501], [4.341, 2.258, 18.1], [4.386, 2.582, 15.33], [4.304, 6.329, 15.054], [2.175, 6.938, 16.89], [4.646, 0.823, 15.198], [2.722, 3.061, 15.971], [4.25, 9.641, 15.455], [3.521, 9.966, 12.594], [3.757, 6.226, 16.657], [0.726, 4.869, 17.824], [1.152, 3.476, 15.156], [10.058, 7.388, 16.662], [0.88, 2.659, 13.656], [0.696, 6.133, 16.408], [2.762, 9.384, 16.255], [1.016, 5.195, 15.013], [5.778, 8.987, 16.096]]}, "run_times": ["melt and quench of 2 cells with the learned potential PET-MAD, 64 runs (163 atoms): 2,232 to 5,127 s each on 4 vCPUs (AMD EPYC, Intel Xeon).", "r²SCAN relaxation, 123 runs (163 atoms): 96 to 1,731 s each on 16 vCPUs (AMD EPYC, Intel Xeon).", "HSE06 single point, 3 runs (163 atoms): 412 to 767 s each on 16 vCPUs (AMD EPYC, Intel Xeon)."]}